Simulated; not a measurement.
{"formula": "Ca2P2S6", "space_group": "P2_1/c", "property": "point defect", "of": {"defect": "Br on S's site", "site": ["S", "4e", 0.3832, 0.0067, 0.7592]}, "method": {"name": "HSE06 supercell at one k-point, with the atoms held where r²SCAN left them after a search in PBEsol, and corrected for its size", "program": "VASP 6.6.1, with our DFT code for the band gap and the permittivities, and pydefect 0.10.1 for the correction", "known_error": "Twenty donors' levels were 0.13 eV from measured ones on average, but the eight deeper than 0.1 eV were 0.3 off and the worst 1.2."}, "notes": ["Only the nearest neighbours are listed, so longer bonds may be left out.", "The remaining notes are on the crystal's structure and ground state.", "The gap in r²SCAN is typically 20 to 30% too narrow, by our tests."], "caution": "Some of these results are doubtful; see the notes after them.", "values": {"host_band_gap_eV": 4.22, "stable_charges": [1, -1], "further_charges_may_be_stable": true, "transition_levels": [{"charges": "+1/-1", "above_valence_band_eV": 2.24, "below_conduction_band_eV": 1.99}]}, "structure": {"cell": {"a": 6.575, "b": 7.316, "c": 11.135, "beta": 124.07}, "sites": [["Ca", "4e", 0.2134, 0.1193, 0.2525], ["P", "4e", 0.1351, 0.6087, 0.0659], ["S", "4e", 0.0797, 0.1937, 0.9324], ["S", "4e", 0.2748, 0.6933, 0.9531], ["S", "4e", 0.3832, 0.0067, 0.7592]], "relaxed_in": "r²SCAN", "starting_structure": "a calculated one from the Materials Project"}, "ground_state": {"method": "r²SCAN", "program": "our DFT code", "energy_above_hull_meV_per_atom": 0, "magnetic_order": "none"}, "notes_on_the_results": {"notes": ["Charges from +1 to −1 were calculated, in a supercell of 60 atoms whose images lie 9.8 Å apart. There, at one mean-value k-point, away from Γ, VASP relaxed ten defect structures with PBEsol, and then, with r²SCAN, the best at each charge that the defect held. A relaxation stops, often at its first step in the second functional, once it is predicted to gain under 4 meV more in the first or 8 meV in the second, and that gain is counted. One that runs out of steps may have up to 50 meV left. The size correction (after Kumagai and Oba) uses a static permittivity of 8.8 to 11.6 by axis. Of three sites it is on the one that is lowest at a charge of +1, by 0.01 and 0.01 eV in PBEsol. Its other charges were started only there, and on another site its levels may differ.", "VASP then ran HSE06 on three of the defect's structures and on the perfect cell, with the atoms held. Those are the states that were stable in r²SCAN or might become so, and the hybrid hasn't tested any other charge. The valence-band top is the perfect cell's highest level, moved by r²SCAN's step from its k-point to the true top, and the gap of 4.2 eV is HSE06's by our DFT code.", "As the Fermi level rises through the gap, the defect's charge goes from +1 to −1. (+1/−1) lies 2.24 eV above the valence-band top and 1.99 eV below the conduction-band bottom. It takes more than one electron at once, but there the charge 0 lies 0.05 eV higher, so near that a negative U isn't shown.", "Counting from the valence-band top, the study from r²SCAN's energies, in the same gap, has (+1/0) at 2.22 eV; (0/−1) at 2.29 eV.", "At a charge of +1, it has 1 P at 2.32 Å, where S had 1 P at 2.02 Å. At a charge of −1, it has 2 Ca at 2.81 to 2.97 Å, 1 P at 3.01 Å and 4 S at 3.17 to 3.42 Å, where S had 1 P at 2.02 Å, 2 Ca at 2.88 to 2.94 Å and 2 S at 3.49 to 3.58 Å, and lies 0.9 Å off the site.", "HSE06 often makes so wide a gap too narrow, by a few tenths of an eV or, in the widest, by over 2 eV, so levels may lie further from one edge or both than is given, and one just inside the true gap may be missed."]}, "run_times": {"this_property": ["Our DFT code, r²SCAN single point (20 atoms, 24 k-points): 10 s on 4 vCPUs (AMD EPYC).", "Our DFT code, HSE06 single point with band energies (20 atoms, 12 k-points, bands at 3 k-points): 85 s on 16 vCPUs (AMD EPYC).", "Our DFT code, r²SCAN single point with band energies (20 atoms, 54 k-points, bands at 4 k-points): 8 s on 16 vCPUs (AMD EPYC).", "Our DFT code, r²SCAN DFPT Γ-point phonons, permittivity and Born charges with their ground state (20 atoms, 24 k-points, further k-points of its own for the field's response): 45 s on 16 vCPUs (AMD EPYC).", "pydefect, finite-size charge corrections, 11 runs: 2 to 3 s each on 4 vCPUs, summing to 24 s.", "Its runs, timed or not, include those on the perfect crystal, and the semilocal search for the defect's structures."]}}